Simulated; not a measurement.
{"formula": "TlSbTe2", "space_group": "R-3m", "property": "lattice thermal conductivity", "of": {"temperature_K": 300}, "method": {"name": "the phonons' Boltzmann equation with three-phonon, four-phonon and isotope scattering, and wave-like tunnelling between branches, on forces from r²SCAN+rVV10", "program": "The DFT code, phono3py 4.13 and FourPhonon 1.3, with our own scripts for the force constants", "known_error": "In our test of r²SCAN near 300 K on 7 crystals with such strongly damped phonons, it was typically a factor of 1.4 from the measured value, and mostly too low."}, "notes": ["The conductivity is a mean over directions, for the perfect lattice as it is at 0 K, whether or not that survives to this temperature.", "The force constants were fitted to the forces in 108 randomly displaced supercells, without the long-range forces of Born charges, for which the crystal's gap in r²SCAN+rVV10 is too narrow.", "The strongest bonds set the cubic forces' share, which says little of a loosely held atom.", "The carriers' medians are weighted by the heat that each mode carries, and that of the free path needn't be the product of the other two. These medians follow whichever modes still carry the heat, so more scattering can raise them.", "Branches are counted from the lowest at each wavevector.", "The phonons' mesh has 3,969 wavevectors, and a listed mode's share of the heat is that of all its equivalent wavevectors together. The modes nearest Γ also stand for the longer waves that the mesh misses, so their shares, and those of the lowest frequencies, depend on the mesh. The four-phonon rates are sampled at random, so the lifetime and share of a mode that is scattered mostly that way can be far off.", "Tunnelling between branches is in the conductivity, and is left out of the shares of the heat and of the medians.", "Wavevectors q are in the reciprocal axes of the conventional cell.", "The vibrations are calculated without spin–orbit coupling, which can shift them with such heavy atoms.", "The remaining notes are on the crystal's structure and ground state.", "The ground state's two gaps alone don't show whether spin–orbit coupling has inverted the bands.", "Without spin–orbit coupling, a narrow gap in r²SCAN+rVV10 of a compound of Sb, Te, Hg or Tl can be too wide as well as too narrow.", "With spin–orbit coupling a gap in r²SCAN+rVV10 is usually too narrow, unless the bands are inverted, so it needn't be nearer the real one than the gap without."], "caution": "Some of these results are doubtful; see the notes after them.", "values": {"conductivity_W_per_m_K": 1.1, "conductivity_by_axis_W_per_m_K": {"a": 1.2, "b": 1.2, "c": 0.92}, "isotopically_pure_conductivity_W_per_m_K": 1.1, "conductivity_in_100_nm_grains_W_per_m_K": 0.98, "conductivity_by_axis_within_one_100_nm_grain_W_per_m_K": {"a": 1.1, "b": 1.1, "c": 0.76}, "frequency_below_which_heat_is_carried_in_100_nm_grains_cm-1": {"50%": 32, "90%": 105}, "percent_of_heat_by_the_lowest_three_branches_in_100_nm_grains": 65, "lattice_thermal_diffusivity_mm2_per_s": 0.92, "isochoric_heat_capacity_MJ_per_m3_K": 1.23, "heat_carriers": {"median_free_path_nm": 8.4, "median_speed_km_per_s": 1.6, "median_lifetime_ps": 5.4, "percent_of_heat_capacity_that_carries_half_the_heat": 3.6}, "frequency_below_which_heat_is_carried_cm-1": {"50%": 29, "90%": 100}, "percent_of_heat_by_frequency_cm-1": {"0 to 20": 28, "20 to 40": 41, "40 to 60": 7, "60 to 80": 7, "80 to 100": 7, "100 to 120": 5, "over 120": 5}, "percent_of_heat_by_branch": {"1": 35, "2": 21, "3": 14, "4": 3, "5": 4, "6": 3, "7 to 12": 20}, "modes_that_carry_the_most_heat": [{"branch": 3, "at": "q = (1/21, 0, 0)", "equivalent_wavevectors": 6, "frequency_cm-1": 13, "speed_km_per_s": 3.4, "lifetime_ps": 27, "percent_of_heat": 2.6}, {"branch": 1, "at": "q = (0, 1/21, 1/3)", "equivalent_wavevectors": 6, "frequency_cm-1": 8, "speed_km_per_s": 1.7, "lifetime_ps": 94, "percent_of_heat": 2.2}, {"branch": 1, "at": "q = (1/21, 0, 1/3)", "equivalent_wavevectors": 6, "frequency_cm-1": 8, "speed_km_per_s": 1.5, "lifetime_ps": 110, "percent_of_heat": 1.9}, {"branch": 1, "at": "q = (1/21, 0, 0)", "equivalent_wavevectors": 6, "frequency_cm-1": 8, "speed_km_per_s": 2.1, "lifetime_ps": 46, "percent_of_heat": 1.7}, {"branch": 2, "at": "q = (1/21, 0, 0)", "equivalent_wavevectors": 6, "frequency_cm-1": 8, "speed_km_per_s": 2.3, "lifetime_ps": 37, "percent_of_heat": 1.5}, {"branch": 3, "at": "q = (0, 0, 1/3)", "equivalent_wavevectors": 2, "frequency_cm-1": 12, "speed_km_per_s": 2.4, "lifetime_ps": 69, "percent_of_heat": 1.4}, {"branch": 2, "at": "q = (1/21, 1/21, 1/3)", "equivalent_wavevectors": 12, "frequency_cm-1": 14, "speed_km_per_s": 2.1, "lifetime_ps": 24, "percent_of_heat": 1.3}, {"branch": 3, "at": "q = (0, 1/21, 1/3)", "equivalent_wavevectors": 6, "frequency_cm-1": 18, "speed_km_per_s": 2.7, "lifetime_ps": 17, "percent_of_heat": 1.0}], "heat_capacity_weighted_anharmonic_linewidth_percent_of_frequency": 5.7, "cubic_forces_at_classical_thermal_displacements_percent_of_harmonic": 26, "four_phonon_percent_of_heat_carrying_phonons_scattering": 16, "tunnelling_percent_of_conductivity": 15}, "measured": ["Measured: thermal conductivity 0.6 W/(m K) (α-NaFeO2 type, lattice part)."], "structure": {"cell": {"a": 4.438, "c": 23.419}, "sites": [["Tl", "3a", 0, 0, 0], ["Sb", "3b", 0, 0, 0.5], ["Te", "6c", 0, 0, 0.2402]], "relaxed_in": "r²SCAN+rVV10", "starting_structure": "a measured one from the Crystallography Open Database"}, "ground_state": {"method": "r²SCAN+rVV10", "program": "dft", "energy_above_hull_meV_per_atom": 0, "magnetic_order": "none"}, "notes_on_the_results": {"notes": ["The conductivity would be 17% higher without four-phonon scattering, and unchanged in the relaxation-time approximation.", "Our own correction for the longest sound waves, which phono3py's mesh samples poorly, gives 5% of the conductivity.", "The grains' walls are taken to scatter every phonon. The conductivity in grains includes 0.17 W/(m K) of tunnelling, which was calculated again with the walls' scattering added to the modes' widths. The values by axis within one grain include tunnelling.", "Tunnelling isn't calculated again for the mean values without four-phonon scattering and with one isotope of each element, but is held at 0.17 W/(m K).", "By the fitted force constants, the lowest optical mode at Γ is 47 cm⁻¹, moving the atoms mostly along c, with 60% of its kinetic energy on Tl and 39% on Te; and the lowest mode of the waves that double the cell, at q = (0, 1/2, 1), is 28 cm⁻¹, moving the atoms mostly along c, with 62% of its kinetic energy on Tl, 19% on Sb and 18% on Te. Under 40 cm⁻¹ the fit can be off by tens of cm⁻¹, and can hide a weak instability. A mode can be low because its atoms are heavy, so these shares needn't show which atom is held most loosely.", "At 300 K its phonons are strongly damped. Heat then also shifts their frequencies, which is left out, and can change the value by a third or more.", "A separate calculation of its harmonic spectrum, by frozen waves, found no imaginary mode at its own wavevectors.", "The remaining notes are on the crystal's structure and ground state.", "Learned potentials relaxed some other structures of this formula and put them higher, and DFT didn't calculate them, so one may still be lower."]}, "run_times": {"this_property": ["Drawing of randomly displaced supercells: 1 s on 4 vCPUs (Intel Xeon).", "r²SCAN+rVV10 single point, 112 runs: from 9 s (16 atoms, 3×3×3 k-mesh) to 52 s (32 atoms, 60 k-points) on 16 vCPUs (AMD EPYC), summing to 34 min.", "phono3py and FourPhonon, phonon Boltzmann transport with three-phonon scattering and randomly sampled four-phonon processes, after a fit of force constants to given forces (4 atoms, 3,969 three-phonon q-points): 4.0 min on 16 vCPUs (AMD EPYC).", "Together these used 10 vCPU-hours."]}}